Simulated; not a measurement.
{"formula": "Ga7AlAs8", "space_group": "F-43m", "property": "a dopant's or impurity's charge states, levels and formation energy", "of": {"defect": "interstitial Fe"}, "series": ["Guests between the atoms in Ga7AlAs8 (F-43m)", "Fe between the atoms in different crystals"], "results": {"r²SCAN": {"method": {"name": "r²SCAN supercell at one k-point, searched from several starting structures in PBEsol, corrected for its size, and set against HSE06's band edges, with the energies of the states that are stable or nearly so from a larger supercell of 128 atoms at four k-points", "program": "VASP 6.6.1 for the supercells and the alignment of the band edges, and our DFT code for the host's permittivities, gap in HSE06 and competing phases, with our own scripts for the search, the relaxations and the size correction", "known_error": "As it's run here, against 10 measured levels of interstitials (all in Si or Ge), this method was 0.08 eV off on average, or 7% of the gap (18% at worst), where guessing mid-gap is 27% off. Any that it didn't find in the gap (2) count as at its edge. That passed our mark. The tests of the method as it's run here weren't blind: the calculation, and our rules for which values count, were refined after results on those cases had been seen, though nothing was fitted to them. Formation energies were checked only for 8 interstitial 3d metals in Si, and were 0.43 eV (16%) from measured ones on average, and mostly too low.", "formation_energies": "They are VASP's, all lowered by 0.02 eV, which is our DFT code's difference from it on single points at a charge of +1, each with its own elements. That is because VASP's PAW files here are lighter."}, "values": {"host_band_gap_in_HSE06_eV": 1.48, "stable_charges": [2, 1, 0], "transition_levels": [{"charges": "+2/+1", "above_valence_band_eV": 0.12, "below_conduction_band_eV": 1.37}, {"charges": "+1/0", "above_valence_band_eV": 1.04, "below_conduction_band_eV": 0.45}], "formation_energy_with_fermi_level_at_valence_band_top_eV": {"+2": 1.47, "+1": 1.59, "0": 2.63}, "formation_energy_with_fermi_level_in_mid_gap_eV": 2.33, "growth_for_these_energies": {"favours_the_defect": "most", "chemical_potentials_from_elements_at_0_K_eV": {"Fe": 0.0}, "in_equilibrium_with": ["elemental Fe"]}, "unpaired_electrons": {"+2": 4, "+1": 3, "0": 2}, "capture_of_a_carrier": {"check_of_the_relaxation_energy": {"method": "r²SCAN in VASP, on its own structures, corrected for each cell's size", "in_the_first_supercell_at_one_k_point_eV": 0.16, "in_128_atoms_with_four_k_points_eV": 0.19}, "charge_before": 0, "captures": "hole", "zero_phonon_line_eV": 1.04, "relaxation_energy_eV": 0.16, "mean_phonon_energy_meV": 24, "huang_rhys_factor": 6.6, "classical_barrier_to_nonradiative_capture_eV": 1.24, "emission_peak_if_radiative_eV": 0.88, "emission_width_at_300_K_eV": 0.22}}, "bader_charges": {"method": "Bader's partition of r²SCAN's density in our DFT code, on VASP's structures and spins, in units of e. They are usually much smaller than formal charges.", "by_the_cell's_charge": {"+2": {"guest": 0.7, "nearest_neighbours": [{"element": "Ga", "count": 5, "mean_charge": 0.75, "in_the_perfect_crystal": 0.77}, {"element": "Al", "count": 1, "mean_charge": 2.11, "in_the_perfect_crystal": 2.1}, {"element": "As", "count": 4, "mean_charge": -0.97, "in_the_perfect_crystal": -0.94}]}, "+1": {"guest": 0.46, "nearest_neighbours": [{"element": "Ga", "count": 3, "mean_charge": 0.69, "in_the_perfect_crystal": 0.77}, {"element": "Al", "count": 1, "mean_charge": 2.09, "in_the_perfect_crystal": 2.1}, {"element": "As", "count": 6, "mean_charge": -0.94, "in_the_perfect_crystal": -0.94}]}, "0": {"guest": 0.23, "nearest_neighbours": [{"element": "Ga", "count": 3, "mean_charge": 0.68, "in_the_perfect_crystal": 0.77}, {"element": "Al", "count": 1, "mean_charge": 2.1, "in_the_perfect_crystal": 2.1}, {"element": "As", "count": 6, "mean_charge": -0.94, "in_the_perfect_crystal": -0.94}]}}}, "second_code": {"method": "Our DFT code repeated the stable states in r²SCAN as single points on VASP's structures and spins, with its own PAW files and its own energies of the elements. It then searched each for a lower electronic state, with the spin free and the atoms held. The structures, the band edges, any change in a larger supercell and any hydrogen-like estimate are taken from the first calculation, so those aren't checked.", "levels_above_valence_band": {"(+2/+1)": {"VASP_eV": 0.12, "dft_eV": 0.12, "difference_as_percent_of_the_gap": 0.2}, "(+1/0)": {"VASP_eV": 1.04, "dft_eV": 1.06, "difference_as_percent_of_the_gap": 1.5}}, "formation_energy_from_the_elements_in_mid_gap": {"VASP_eV": 2.35, "dft_eV": 2.33, "difference_as_percent": -0.8}, "search_by_charge": {"+2": "It found no state more than 0.05 eV lower.", "+1": "It found no state more than 0.05 eV lower.", "0": "It found no state more than 0.05 eV lower."}}}, "HSE06": {"method": {"name": "HSE06 supercell at one k-point, with the atoms relaxed from where r²SCAN left them after a search in PBEsol, and corrected for its size, with r²SCAN's changes of energy in a larger supercell of 128 atoms at four k-points", "program": "Our DFT code, after the semilocal runs in VASP 6.6.1, with our own scripts for the search, the relaxations and the size correction", "known_error": "As it's run here, against 9 measured levels of interstitials (all in Si or Ge), this method was 0.13 eV off on average, or 12% of the gap (28% at worst), where guessing mid-gap is 26% off. Any that it didn't find in the gap (2) count as at its edge. That missed our pass mark, since it lacked over a fifth of the levels. It gave no value for 1 more. The tests of the method as it's run here weren't blind: the calculation, and our rules for which values count, were refined after results on those cases had been seen, though nothing was fitted to them."}, "values": {"host_band_gap_eV": 1.48, "stable_charges": [2, 1, 0], "further_charges_may_be_stable": true, "transition_levels": [{"charges": "+2/+1", "above_valence_band_eV": 0.11, "below_conduction_band_eV": 1.37}, {"charges": "+1/0", "above_valence_band_eV": null, "below_conduction_band_eV": null}]}}, "DD-RSH-CAM": {"method": {"name": "DD-RSH-CAM supercell at one k-point, with the atoms relaxed from where r²SCAN left them after a search in PBEsol, and corrected for its size, with r²SCAN's changes of energy in a larger supercell of 128 atoms at four k-points", "program": "Our DFT code, after the semilocal runs in VASP 6.6.1, with our own scripts for the search, the relaxations and the size correction", "known_error": "As it's run here, against 9 measured levels of interstitials (all in Si or Ge), this method was 0.23 eV off on average, or 20% of the gap (54% at worst), and mostly too high, where guessing mid-gap is 26% off. Any that it didn't find in the gap (2) count as at its edge. That missed our pass mark, since it lacked over a fifth of the levels. It gave no value for 1 more. The tests of the method as it's run here weren't blind: the calculation, and our rules for which values count, were refined after results on those cases had been seen, though nothing was fitted to them."}, "values": {"host_band_gap_eV": 1.71, "stable_charges": [2, 1, 0], "further_charges_may_be_stable": true, "transition_levels": [{"charges": "+2/+1", "above_valence_band_eV": 0.75, "below_conduction_band_eV": 0.96}, {"charges": "+1/0", "above_valence_band_eV": null, "below_conduction_band_eV": null}], "capture_of_a_carrier": {"check_of_the_relaxation_energy": {"method": "r²SCAN in VASP, on its own structures, corrected for each cell's size", "in_the_first_supercell_at_one_k_point_eV": 0.27, "in_128_atoms_with_four_k_points_eV": 0.26}, "charge_before": 2, "captures": "electron", "zero_phonon_line_eV": 0.96, "relaxation_energy_eV": 0.34, "mean_phonon_energy_meV": null, "huang_rhys_factor": null, "classical_barrier_to_nonradiative_capture_eV": null, "emission_peak_if_radiative_eV": 0.62, "emission_width_at_300_K_eV": 0.32}}}}, "formation_energy_from_the_elements_in_mid_gap": {"about": "The guest comes from its element at 0 K, and any atom that it replaces returns to its own, so no compound limits their chemical potentials. The Fermi level is in the middle of HSE06's gap, and each method has its own lowest charge there. The elements have r²SCAN's structures and magnetic orders in each method, but for weak moments and moves worth under 0.05 eV, and any change that r²SCAN found in a larger supercell is added in each. Unless it's noted otherwise, the r²SCAN and rev-vdW-DF2 values are VASP's, shifted by our DFT code's difference from it on single points in r²SCAN. The HSE06 value comes from the same code and supercells as its levels, with no dispersion forces. The rev-vdW-DF2 value comes from single points in VASP on r²SCAN's structures and spins, at each charge within 0.5 eV of the lowest in r²SCAN. HSE06's and rev-vdW-DF2's formation energies haven't been checked against measurements.", "r²SCAN": {"program": "VASP, shifted towards our DFT code", "charge": 1, "energy_eV": 2.33}, "HSE06": {"no_value": "It isn't settled in this method."}, "rev-vdW-DF2": {"program": "VASP, shifted towards our DFT code", "charge": 1, "energy_eV": 2.47}, "agreement": {"on_the_sign": "they agree", "spread_eV": 0.14, "spread_as_percent_of_the_mean_size": 6}}, "explaining_quantities": {"about": "These are for the first supercell, and the charges that came out stable, except those whose energy is only an estimate. Each functional relaxes from the last one's structure, and stops once it's predicted to gain under 8 meV more (16 in r²SCAN, after its first step), so distances may be a few hundredths of an Å off its own minimum, or still the last one's. One k-point can split bonds that should be equal, by as much as 6% for a soft centre in a narrow gap, and so a splitting of that size doesn't show a real distortion. A guest's move off its site may be false too. Orbitals are Kohn–Sham ones at the supercell's one k-point, which misses the band edges, and count from that functional's own valence-band top with no correction for the cell's charge, so they aren't transition levels. The nearest atoms needn't all be bonded.", "host_band_edges_on_r²SCAN's_structure_with_the_mean_potentials_aligned": {"r²SCAN": {"valence_band_top_eV": 0.0, "conduction_band_bottom_eV": 1.06}, "HSE06": {"valence_band_top_eV": -0.17, "conduction_band_bottom_eV": 1.31}}, "host_static_permittivity_in_r²SCAN_principal_values": [13.1, 13.1, 13.1], "r²SCAN": {"moments_and_shares": "within VASP's atomic spheres", "by_charge": {"+2": {"nearest_atoms_Å": {"As": [2.46, 2.46, 2.49, 2.54], "Ga": [2.84, 2.86, 2.88, 2.96, 2.97], "Al": [2.98]}, "largest_move_of_a_host_atom_Å": 0.14, "the_cell's_moment_μB": 4, "moment_on_the_guest_μB": 3.1, "highest_filled_orbital": {"eV": -0.12, "percent_on_the_guest": 74}, "lowest_empty_orbital": {"eV": 0.66, "percent_on_the_guest": 67}}, "+1": {"nearest_atoms_Å": {"Ga": [2.53, 2.57, 2.59], "Al": [2.57], "As": [2.67, 2.78, 2.85, 2.85, 2.91, 2.96]}, "largest_move_of_a_host_atom_Å": 0.2, "the_cell's_moment_μB": 3, "moment_on_the_guest_μB": 2.77, "highest_filled_orbital": {"eV": 0.1, "percent_on_the_guest": 71}, "lowest_empty_orbital": {"eV": 1.23, "percent_on_the_guest": 72}}, "0": {"nearest_atoms_Å": {"Ga": [2.46, 2.49, 2.51], "Al": [2.54], "As": [2.82, 2.83, 2.84, 2.86, 2.87, 2.88]}, "largest_move_of_a_host_atom_Å": 0.06, "the_cell's_moment_μB": 2, "moment_on_the_guest_μB": 2.22, "highest_filled_orbital": {"eV": 0.74, "percent_on_the_guest": 76}, "lowest_empty_orbital": {"eV": 1.53, "percent_on_the_guest": 3}}}}, "HSE06": {"moments_and_shares": "Hirshfeld's and Voronoi's, in our DFT code", "by_charge": {"+2": {"nearest_atoms_Å": {"As": [2.47, 2.48, 2.5, 2.57], "Ga": [2.86, 2.87, 2.88, 2.97, 2.97], "Al": [2.99]}, "largest_move_of_a_host_atom_Å": 0.15, "the_cell's_moment_μB": 4, "moment_on_the_guest_μB": 3.31, "highest_filled_orbital": {"eV": -0.27, "percent_on_the_guest": 1}, "lowest_empty_orbital": {"eV": 1.4, "percent_on_the_guest": 51}}, "+1": {"nearest_atoms_Å": {"Ga": [2.54, 2.58, 2.6], "Al": [2.58], "As": [2.68, 2.79, 2.84, 2.85, 2.89, 2.94]}, "largest_move_of_a_host_atom_Å": 0.21, "the_cell's_moment_μB": 3, "moment_on_the_guest_μB": 2.79, "highest_filled_orbital": {"eV": -0.17, "percent_on_the_guest": 24}, "lowest_empty_orbital": {"eV": 1.87, "percent_on_the_guest": 5}}}}, "DD-RSH-CAM": {"moments_and_shares": "Hirshfeld's and Voronoi's, in our DFT code", "by_charge": {"+2": {"nearest_atoms_Å": {"As": [2.5, 2.5, 2.53, 2.59], "Ga": [2.87, 2.88, 2.89, 2.97, 2.97], "Al": [2.99]}, "largest_move_of_a_host_atom_Å": 0.16, "the_cell's_moment_μB": 4, "moment_on_the_guest_μB": 3.6, "highest_filled_orbital": {"eV": -0.28, "percent_on_the_guest": 1}, "lowest_empty_orbital": {"eV": 1.88, "percent_on_the_guest": 8}}, "+1": {"nearest_atoms_Å": {"Ga": [2.56, 2.6, 2.61], "Al": [2.59], "As": [2.69, 2.79, 2.83, 2.85, 2.89, 2.93]}, "largest_move_of_a_host_atom_Å": 0.22, "the_cell's_moment_μB": 3, "moment_on_the_guest_μB": 2.96, "highest_filled_orbital": {"eV": -0.12, "percent_on_the_guest": 34}, "lowest_empty_orbital": {"eV": 1.97, "percent_on_the_guest": 7}}}}}, "structure": {"host": {"relaxed_in": "r²SCAN", "relaxed_by": "our DFT code", "cell": {"a": 11.34}, "sites": [["Ga", "4a", 0, 0, 0], ["Ga", "24g", 0.0002, 0.25, 0.25], ["Al", "4b", 0.5, 0.5, 0.5], ["As", "16e", 0.3751, 0.3751, 0.3751], ["As", "16e", 0.875, 0.875, 0.875]], "starting_structure": "an ordered model of a disordered alloy, made by putting other elements into a structure from the Materials Project or the Crystallography Open Database and relaxing it with the learned potential PET-OMat"}, "defect_in_r²SCAN": {"supercell_vectors_Å": [[0.0, 11.34, 0.0], [-11.34, 0.0, 0.0], [0.0, 0.0, 11.34]], "the_16_nearest_atoms_from_the_guest_by_charge_Å": {"+2": [["As", -1.51, 1.39, -1.35], ["As", 1.39, -1.51, -1.36], ["As", 1.37, 1.38, 1.55], ["As", -1.46, -1.45, 1.48], ["Ga", -0.04, -0.04, -2.84], ["Ga", 2.86, -0.03, 0.08], ["Ga", -0.04, 2.87, 0.08], ["Ga", -0.05, -2.96, 0.07], ["Ga", -2.97, -0.04, 0.07], ["Al", -0.05, -0.04, 2.98], ["As", 1.38, 1.4, -4.19], ["As", 4.21, 1.39, -1.35], ["As", 1.39, 4.22, -1.35], ["As", -1.48, -1.47, -4.19], ["As", 4.21, -1.47, 1.51], ["As", -1.48, 4.22, 1.51]], "+1": [["Ga", -1.5, 1.55, 1.31], ["Al", -1.46, -1.41, -1.57], ["Ga", 1.56, -1.5, 1.38], ["Ga", 1.43, 1.48, -1.56], ["As", 0.02, 0.02, 2.67], ["As", 0.02, -2.78, -0.1], ["As", 2.85, 0.02, -0.1], ["As", -2.85, 0.04, -0.12], ["As", 0.0, 2.91, -0.12], ["As", -0.01, 0.02, -2.96], ["Ga", -1.42, -1.38, 4.11], ["Ga", 1.43, 1.47, 4.11], ["Ga", -1.42, -4.21, 1.31], ["Ga", -4.26, -1.39, 1.31], ["Ga", 4.27, 1.47, 1.31], ["Ga", 1.44, -4.2, -1.55]], "0": [["Ga", 1.43, 1.41, -1.43], ["Ga", -1.46, 1.42, 1.44], ["Ga", -1.45, -1.46, -1.44], ["Al", 1.44, -1.49, 1.47], ["As", 2.82, -0.05, 0.03], ["As", -0.01, 2.83, 0.0], ["As", 0.01, -0.04, 2.84], ["As", 0.0, -0.02, -2.86], ["As", 0.01, -2.87, 0.02], ["As", -2.88, -0.03, 0.0], ["Ga", 1.41, 4.22, 1.44], ["Ga", 4.24, 1.38, 1.43], ["Ga", -1.44, 4.23, -1.42], ["Ga", 1.41, 1.38, 4.25], ["Ga", 4.23, -1.46, -1.41], ["Ga", -1.44, 1.39, -4.26]]}}}, "notes": {"on all the methods": ["Charges from +4 to −2 were calculated, in a supercell of 64 atoms whose images lie 11.3 Å apart. There, at one mean-value k-point, away from Γ, VASP relaxed 186 defect structures with PBEsol, and then, with r²SCAN, the best at each charge that the defect held. A relaxation stops, often at its first step in the second functional, once it is predicted to gain under 4 meV more in the first or 8 meV in the second (16 after its first step), and that gain is counted. One that runs out of steps may have up to 50 meV left. The size correction (after Kumagai and Oba) uses a static permittivity of 13.1. Of the structures in PBEsol, 96 began from random places, at charges of +3, +2, +1 and 0. An earlier best structure at each such charge was also relaxed further in PBEsol, towards a tolerance of 0.2 meV. Where PBEsol left other forms near the best there, the lowest few were relaxed in r²SCAN too. Last, one in PBEsol began from the best structure of a nearby charge. That stage, with its finds carried to nearby charges, lowered the first supercell's own state by 0.14 eV at +3, 0.11 eV at +2, 0.17 eV at +1 and 0.22 eV at 0. Since the first supercell's size can decide between close structures, three more of them, at a charge of +2, were relaxed in r²SCAN in a larger one too. No clearly lower state came of that.", "Only its likeliest places and some random ones were calculated, so a lower one may have been missed.", "A guest that takes a host atom's site, and leaves that atom between the others, can count as this defect too, but the search often misses such forms. The values aren't compared with those of the two as separate defects, which may cost less.", "Only the nearest neighbours are listed, so longer bonds may be left out.", "Every value leaves out spin–orbit coupling, which in r²SCAN narrows the host's gap by 0.10 eV (10%).", "The host was relaxed with its symmetry kept. On a coarser k-mesh that both codes took, VASP's gap with the supercell's PAW files differs from our DFT code's in HSE06 by −0.015 eV (−1.0%), and in DD-RSH-CAM by −0.066 eV (−3.8%). The conduction-band bottom is set by our DFT code's gap, so depths below it from VASP's cells would change by as much against VASP's own.", "DD-RSH-CAM's share of exact exchange comes from the electronic permittivity in r²SCAN, and wasn't made self-consistent. Fitted to the screening in the random-phase approximation on r²SCAN's bands, its inverse range is 1.20 Å⁻¹.", "The search can still miss a lower structure. In 91 settled defects of a random sample, twelve further random starting structures at each charge that they held lowered the least energy at some Fermi level by over 0.1 eV in 11, in r²SCAN's first supercell. The median of those falls was 0.4 eV (17% of the gap), and the largest 1.9 eV. Counting unstable charges too, 27 of 424 states fell by over 0.1 eV. This record's search had one more round than was tested there, and how often that still misses a structure wasn't measured.", "At a charge of +3, +2, +1 and 0, the search's last stage replaced its earlier state, for a gain of under 0.5 eV. That earlier state could still be the lower in a larger supercell or a hybrid.", "To scale any error here, 0.1 eV is 6.7% of this crystal's gap in HSE06. The tests and other runs of ours that the methods' notes cite mostly used earlier builds of the programs."], "on r²SCAN": ["Aligned by the mean electrostatic potential, HSE06's valence-band top lies 0.17 eV below r²SCAN's, and its conduction-band bottom 0.25 eV above r²SCAN's, whose gap is 1.06 eV with the supercell's settings. Unless it is said below, a deep level stays put while those edges move, so its depth changes by that edge's shift.", "With r²SCAN, VASP also relaxed the states that are stable or nearly so in a larger supercell, of 128 atoms whose images lie 16.0 Å apart, and corrected them likewise. That changed their energies by +0.18 eV at +2, +0.01 eV at +1 and +0.02 eV at 0. In that cell they and the perfect crystal were last relaxed with four k-points in place of one, which by itself changed their energies by up to 0.07 eV. The results include those changes, while the structures and the relaxation that follows a capture are the first cell's. Any other charge takes the change of the nearest one that was repeated. Counting from the valence-band top, the first cell alone gave (+2/+1) at 0.29 eV; (+1/0) at 1.03 eV. A still larger cell might move (+2/+1) by up to as much again, either way.", "At a charge of +2, with four unpaired electrons and 85% of the atoms' spin on one Fe, it has 4 As at 2.46 to 2.54 Å, 5 Ga at 2.84 to 2.97 Å and 1 Al at 2.98 Å. At a charge of +1, with three unpaired electrons and 94% of the atoms' spin on one Fe, it has 3 Ga at 2.53 to 2.59 Å, 1 Al at 2.57 Å and 6 As at 2.67 to 2.96 Å. At a charge of 0, with two unpaired electrons and 93% of the atoms' spin on one Fe, it has 3 Ga at 2.46 to 2.51 Å, 1 Al at 2.54 Å and 6 As at 2.82 to 2.88 Å.", "At a charge of 0 the defect can capture a hole from the valence-band top, which frees 1.04 eV. The atoms then move, by 2.5 amu^½ Å in mass-weighted distance, and give 0.16 eV to phonons, so the emission peaks at 0.88 eV. Of that relaxation, 0.03 eV is the correction for the cell's size, mostly for the ions' polarisation beyond it. The motion and its forces are only those within the cell. By the forces that set off that motion, the phonons' mean energy is 24 meV, and so the Huang–Rhys factor is 6.6. That makes the band 0.14 eV wide at half its height in the cold, and 0.22 eV at 300 K. The two states' parabolas cross 1.2 eV up, which is the classical barrier to capture without light. Any error in HSE06's gap passes into these energies. Stiff modes rule the phonons' mean energy, so the Huang–Rhys factor is a lower bound. This isn't the light of a transition within Fe's own d or f shells, which wasn't calculated. In our tests of an earlier version of this method in GaN, emission peaks were 0.15 to 0.9 eV too low, or 4 to 26% of its gap.", "Where Fe has a partly filled d or f shell, its levels are less sure, since r²SCAN misplaces such a shell. That near the valence-band top, and at so high a charge, (+2/+1) may not lie in the gap at all, given the error of the correction for the cell's size.", "With the Fermi level at the valence-band top, the formation energy is 7.44 eV at a charge of −2. By these runs that charge is never stable, and in a larger cell the defect may not keep it.", "At a charge of +3, where it isn't stable, the last carriers may be the band's own, which only so small a cell holds near the defect. The level (+2/+1) lies inside r²SCAN's own valence band, and would leave the gap if it moved with that edge to HSE06's.", "The chemical potentials rest on energies at 0 K in r²SCAN, by our DFT code, of the elements, the host and any competing phases, each relaxed within its symmetry and searched for lower magnetic states in small cells. Those phases were picked from lists of known and predicted crystals by earlier calculations and learned potentials' estimates, so one may have been missed. Unmeasured cells that seem to be only the host with a little of the guest weren't counted."], "on HSE06": ["Our DFT code then relaxed the perfect cell and five of the defect's structures in HSE06, on the same lattice. The perfect cell's atoms hardly moved. The valence-band top and the gap of 1.48 eV are HSE06's by our DFT code for the crystal's own cell, whose atoms were relaxed likewise, but on a k-mesh and with its symmetry kept. That hardly changed the gap.", "At each structure's end our DFT code searched for a lower electronic state, with the net spin free. The atoms were held in that search, so it can miss a state that is lower only once they have moved. At a charge of −2 it found a state 0.77 eV lower, with a net moment of 2.0 μB, which isn't counted, since a carrier is in a band or a wide orbital there, which gains too much by exchange with itself in so small a cell.", "With r²SCAN, VASP also relaxed the states that are stable or nearly so in a larger supercell, of 128 atoms whose images lie 16.0 Å apart, and corrected them likewise. That changed their energies by +0.18 eV at +2, +0.01 eV at +1 and +0.02 eV at 0. In that cell they and the perfect crystal were last relaxed with four k-points in place of one, which by itself changed their energies by up to 0.07 eV. HSE06 wasn't run in that cell, and its energies at those charges are given the same changes. A still larger cell might move a level by up to as much again, either way. Any other charge takes the change of the nearest one that was repeated.", "As the Fermi level rises through the gap, the defect's charge goes from +2 to +1, then 0. (+2/+1) lies 0.11 eV above the valence-band top and 1.37 eV below the conduction-band bottom. (+1/0) isn't settled: at a charge of 0, a further electron may well be held like the one before it, but this method can't show by how much. It isn't known whether the defect can turn negative.", "Counting from the valence-band top, the study from r²SCAN's energies, in the same gap, has (+2/+1) at 0.12 eV; (+1/0) at 1.04 eV.", "At a charge of +2, with four unpaired electrons and 83% of the atoms' spin on one Fe, it has 4 As at 2.47 to 2.57 Å, 5 Ga at 2.86 to 2.97 Å and 1 Al at 2.99 Å. At a charge of +1, with three unpaired electrons and 93% of the atoms' spin on one Fe, it has 3 Ga at 2.54 to 2.60 Å, 1 Al at 2.58 Å and 6 As at 2.68 to 2.94 Å.", "The defect's own relaxation in HSE06 gained 0.01 eV at +3, 0.02 eV at +2, 0.02 eV at +1, 0.00 eV at 0 and 0.02 eV at −2.", "Where Fe has a partly filled d or f shell, its levels are less sure, since its starting structures and spins come from semilocal functionals, and a hybrid too can misplace such a shell. That near the valence-band top, and at so high a charge, (+2/+1) may not lie in the gap at all, given the error of the correction for the cell's size.", "These further numbers aren't settled. By HSE06's own states, at +3, +2, +1, 0 and −2, (+1/0) lies 0.06 eV inside the conduction band."], "on DD-RSH-CAM": ["Our DFT code then relaxed the perfect cell and five of the defect's structures in DD-RSH-CAM, on the same lattice. The perfect cell's atoms moved by up to 0.01 Å, which gained 0.00 eV, and the defect's structures were given the same moves beforehand. The valence-band top and the gap of 1.71 eV are DD-RSH-CAM's by our DFT code for the crystal's own cell, whose atoms were relaxed likewise, but on a k-mesh and with its symmetry kept. That hardly changed the gap. DD-RSH-CAM's share of exact exchange falls from 100% at short range to 9% at long range, which is the inverse of the crystal's electronic permittivity, and is half way between at 0.4 Å.", "At each structure's end our DFT code searched for a lower electronic state, with the net spin free. The atoms were held in that search, so it can miss a state that is lower only once they have moved. For the states that count it found none more than 0.03 eV lower.", "With r²SCAN, VASP also relaxed the states that are stable or nearly so in a larger supercell, of 128 atoms whose images lie 16.0 Å apart, and corrected them likewise. That changed their energies by +0.18 eV at +2, +0.01 eV at +1 and +0.02 eV at 0. In that cell they and the perfect crystal were last relaxed with four k-points in place of one, which by itself changed their energies by up to 0.07 eV. DD-RSH-CAM wasn't run in that cell, and its energies at those charges are given the same changes. A still larger cell might move a level by up to as much again, either way. Any other charge takes the change of the nearest one that was repeated.", "As the Fermi level rises through the gap, the defect's charge goes from +2 to +1, then 0. (+2/+1) lies 0.75 eV above the valence-band top and 0.96 eV below the conduction-band bottom. (+1/0) isn't settled: at a charge of 0, a further electron may well be held like the one before it, but this method can't show by how much. It isn't known whether the defect can turn negative.", "Counting from the valence-band top, the study from r²SCAN's energies, in HSE06's gap of 1.5 eV, has (+2/+1) at 0.12 eV; (+1/0) at 1.04 eV. That puts (+2/+1) 1.37 eV and (+1/0) 0.44 eV below HSE06's conduction-band bottom.", "At a charge of +2, with four unpaired electrons and 90% of the atoms' spin on one Fe, it has 4 As at 2.50 to 2.59 Å, 5 Ga at 2.87 to 2.97 Å and 1 Al at 2.99 Å. At a charge of +1, with three unpaired electrons and 96% of the atoms' spin on one Fe, it has 3 Ga at 2.56 to 2.61 Å, 1 Al at 2.59 Å and 6 As at 2.69 to 2.93 Å.", "In DD-RSH-CAM some of the charge is in a band at a charge of +3, 0 and −2, so those are left out.", "The defect's own relaxation in DD-RSH-CAM gained 0.06 eV at +2 and 0.03 eV at +1.", "At a charge of +2 the defect can capture an electron from the conduction-band bottom, which frees 0.96 eV. The atoms then rearrange, by 18.5 amu^½ Å in mass-weighted distance, and give 0.34 eV to phonons, so the emission peaks at 0.62 eV. An atom moves by 1.5 Å or more, even to the nearest copy of the final structure. Any error in DD-RSH-CAM's gap passes into these energies. One pair of parabolas doesn't describe so long a move, so the phonons' energy, the Huang–Rhys factor and the barrier can't be trusted. This isn't the light of a transition within Fe's own d or f shells, which wasn't calculated. This hybrid's light, as it's calculated here, wasn't checked against measurement.", "Where Fe has a partly filled d or f shell, its levels are less sure, since its starting structures and spins come from semilocal functionals, and a hybrid too can misplace such a shell.", "These further numbers aren't settled. A state at a charge of 0 isn't counted, since some of the charge is in a band. If it is counted, then by DD-RSH-CAM's own states, at +3, +2, +1, 0 and −2, (+1/0) lies 0.04 eV inside the conduction band. The energy of so spread an electron depends on the cell. At its one k-point, the perfect crystal's lowest empty level lies 0.39 eV above the conduction-band bottom, and the electron gains up to 0.15 eV by exchange with itself."]}, "run_times": ["HSE06 single point, with a search for lower states, in our DFT code (64 atoms): 649 s on 8 vCPUs (Intel Xeon).", "HSE06 relaxation, with a search for lower states, in our DFT code, 6 runs (64 to 65 atoms): 321 to 4,019 s each on 8 vCPUs (AMD EPYC, Intel Xeon).", "HSE06 band edges of the host in our DFT code, 2 runs (16 atoms): 48 to 56 s each on 16 vCPUs (Intel Xeon).", "HSE06 relaxation of the host's own cell in our DFT code (16 atoms): 37 s on 16 vCPUs (Intel Xeon).", "DD-RSH-CAM single point, with a search for lower states, in our DFT code, 2 runs (64 to 65 atoms): 719 to 2,998 s each on 8 vCPUs (AMD EPYC, Intel Xeon).", "DD-RSH-CAM relaxation, with a search for lower states, in our DFT code, 7 runs (64 to 65 atoms): 286 to 9,646 s each on 8 vCPUs (AMD EPYC, Intel Xeon).", "DD-RSH-CAM band edges of the host in our DFT code, 2 runs (16 atoms): 64 to 87 s each on 16 vCPUs (AMD EPYC, Intel Xeon).", "DD-RSH-CAM relaxation of the host's own cell in our DFT code (16 atoms): 61 s on 8 vCPUs (AMD EPYC).", "HSE06 single point of a reference in our DFT code (1 atoms): 43 s on 8 vCPUs (AMD EPYC).", "r²SCAN single point, with a search for lower states, in our DFT code, 4 runs (64 to 65 atoms): 179 to 398 s each on 8 vCPUs (AMD EPYC, Intel Xeon).", "r²SCAN single point of a reference in our DFT code (1 atoms): 4 s on 8 vCPUs (AMD EPYC)."]}